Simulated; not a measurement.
{"formula": "La3MgAlS7", "space_group": "P6_3", "property": "point defect", "of": {"defect": "Ca on La's site"}, "method": {"name": "r²SCAN supercell at one k-point, searched from several starting structures in PBEsol, corrected for its size, and set against HSE06's band edges", "program": "VASP 6.6.1, with our DFT code for the band edges and the permittivity, and pydefect 0.10.1 for the correction", "known_error": "Twenty-four acceptors' levels were 0.26 eV from measured ones on average, and mostly too deep, and localised holes were up to 0.8 eV too deep; formation energies were 0.5 eV off for Schottky and Frenkel pairs, nearly all in halides, and a like calculation of neutral oxygen vacancies was 0.8 eV off."}, "notes": ["Charges from +1 to −1 were calculated, in a supercell of 48 atoms whose images lie 10.3 Å apart. There, at one mean-value k-point, away from Γ, VASP relaxed nine defect structures with PBEsol, and then, with r²SCAN, the best at each charge that the defect held. A relaxation stops, often at its first step in the second functional, once it is predicted to gain under 4 meV more in the first or 8 meV in the second, and that gain is counted. One that runs out of steps may have up to 50 meV left. The size correction (after Kumagai and Oba) uses a static permittivity of 15.4 to 20.0 by axis.", "The remaining notes are on the crystal's structure and ground state.", "The gap in r²SCAN is typically 20 to 30% too narrow, by our tests."], "caution": "Some of these results are doubtful; see the notes after them.", "values": {"host_band_gap_eV": 3.37, "stable_charges": [1, 0, -1], "transition_levels": [{"charges": "+1/0", "above_valence_band_eV": 0.25, "below_conduction_band_eV": 3.12}, {"charges": "0/-1", "above_valence_band_eV": 0.43, "below_conduction_band_eV": 2.94, "kind": "hole localised at the defect"}], "formation_energy_with_fermi_level_at_valence_band_top_eV": {"+1": 1.06, "0": 1.31, "-1": 1.74}, "formation_energy_with_fermi_level_in_mid_gap_eV": 0.06, "growth_for_these_energies": {"favours_the_defect": "most", "chemical_potentials_from_elements_at_0_K_eV": {"Ca": -4.84, "La": -6.3}, "in_equilibrium_with": ["solid MgS from the Materials Project", "solid CaS from the Materials Project", "solid LaS₂ from the Materials Project", "solid CaAl₂S₄ from the Materials Project"]}, "unpaired_electrons": {"+1": 0, "0": 1, "-1": 0}, "capture_of_a_carrier": {"charge_before": 0, "captures": "electron", "zero_phonon_line_eV": 2.94, "relaxation_energy_eV": 0.6, "mean_phonon_energy_meV": 29, "huang_rhys_factor": 20.7, "classical_barrier_to_nonradiative_capture_eV": 2.27, "emission_peak_if_radiative_eV": 2.34, "emission_width_at_300_K_eV": 0.44}}, "structure": {"cell": {"a": 10.251, "c": 6.116}, "sites": [["La", "6c", 0.1396, 0.376, 0], ["Mg", "2a", 0, 0, 0.2909], ["Al", "2b", "1/3", "2/3", 0.4201], ["S", "2b", "1/3", "2/3", 0.7834], ["S", "6c", 0.0886, 0.234, 0.5473], ["S", "6c", 0.1031, 0.5833, 0.2743]], "relaxed_in": "r²SCAN", "starting_structure": "a calculated one from the Materials Project"}, "ground_state": {"method": "r²SCAN", "program": "our DFT code", "energy_above_hull_meV_per_atom": 0, "magnetic_order": "none"}, "notes_on_the_results": {"notes": ["Aligned by the mean electrostatic potential, HSE06's valence-band top lies 0.37 eV below r²SCAN's, and its conduction-band bottom 0.20 eV above r²SCAN's, whose gap is 2.80 eV with the supercell's settings. Unless it is said below, a deep level stays put while those edges move, so its depth changes by that edge's shift.", "At the level (0/−1) the hole is localised on a single S (one with 1 Al, 1 Ca and 2 La neighbours). Its energy is taken from the orbital that it empties, in the distorted cell with that orbital filled, since r²SCAN would spread it out, and moves with the valence-band top from r²SCAN to HSE06.", "At a charge of −1, it has 7 S at 2.84 to 3.05 Å, where La had 7 S at 2.87 to 3.05 Å. At a charge of +1, it has 7 S at 2.76 to 3.04 Å, where La had 7 S at 2.87 to 3.05 Å, and lies 0.4 Å off the site, and 2 S atoms have moved 0.6 to 0.8 Å off their sites, and two S have formed a bond of 2.16 Å. At a charge of 0 the defect has the localised hole. 60% of its orbital is on one S, with 12% in all on two more S nearby. The first S's bond to Al, of 2.24 Å, lengthens by 0.07 Å, its 2 bonds to La, of 2.86 to 3.02 Å, lengthen by between 0.07 and 0.11 Å, and its bond to Ca, of 2.99 Å, lengthens by 0.55 Å. The S moves 0.34 Å relative to those neighbours.", "At a charge of 0 the defect can capture an electron from the conduction-band bottom, which frees 2.94 eV. The atoms then move, by 3.5 amu^½ Å in mass-weighted distance, and give 0.60 eV to phonons, so the emission peaks at 2.34 eV. Of that relaxation, 0.18 eV is the correction for the cell's size, mostly for the ions' polarisation beyond it. The motion and its forces are only those within the cell. By the forces that set off that motion, the phonons' mean energy is 29 meV, and so the Huang–Rhys factor is 21. That makes the band 0.31 eV wide at half its height in the cold, and 0.44 eV at 300 K. The two states' parabolas cross 2.3 eV up, which is the classical barrier to capture without light. Any error in HSE06's gap passes into these energies. Stiff modes rule the phonons' mean energy, so the Huang–Rhys factor is a lower bound. In our tests in GaN, this method's emission peaks were 0.15 to 0.9 eV too low.", "Much of the conduction-band bottom lies on La, whose 4f levels r²SCAN misplaces, so the defect's levels are less sure than usual.", "With the Fermi level less than 1.63 eV below the conduction-band bottom its energy is below zero, so it would form until it had pushed the Fermi level back.", "The charge 0 is stable by only 0.09 eV, which is within this method's error, so it may not be stable at all. This Ca has no valence electron left to give once the defect's charge is −1, so at +1 the further holes are on the host's atoms. Only the nearest neighbours are listed, so longer bonds may be left out. HSE06 often makes so wide a gap too narrow, by a few tenths of an eV or, in the widest, by over 2 eV, so levels may lie further from one edge or both than is given, and one just inside the true gap may be missed. The edges' error also passes into the formation energies of charged states, and of those with a shallow or localised carrier."]}, "run_times": {"this_property": ["Our DFT code, r²SCAN single point (24 atoms, 36 k-points): 25 s on 4 vCPUs (Intel Xeon).", "Our DFT code, HSE06 single point with band energies (24 atoms, 36 k-points, bands at 1 k-point): 2.5 min on 32 vCPUs (Intel Xeon).", "Our DFT code, r²SCAN single point with band energies (24 atoms, 45 k-points, bands at 4 k-points): 27 s on 4 vCPUs (Intel Xeon).", "Our DFT code, r²SCAN DFPT Γ-point phonons, permittivity and Born charges with their ground state (24 atoms, 36 k-points, further k-points of its own for the field's response): 2.2 min on 16 vCPUs (AMD EPYC).", "pydefect, finite-size charge corrections, 18 runs: 1 to 3 s each on 4 vCPUs (AMD EPYC), summing to 35 s.", "Its runs, timed or not, include those on the perfect crystal, and any on an element, but not those behind its hull of competing phases."]}}